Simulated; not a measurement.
{"formula": "RhTe2", "space_group": "Pa-3", "property": "band gap", "method": {"name": "HSE06, without phonons or spin–orbit coupling", "program": "dft", "known_error": "In our tests HSE06 closed several narrow gaps, of up to 0.3 eV, and an optical one of 0.75 eV. A zero can also be false where the real crystal has a lower symmetry."}, "notes": ["The calculation keeps the crystal's symmetry, so it could miss a gap that needs orbitals or charges to order, or atoms to pair.", "The remaining notes are on the crystal's structure and ground state.", "A real form can lie above another if it is made at high pressure or temperature. DFT can also misrank two forms, as r²SCAN puts rutile above anatase, and hcp Co above bcc."], "structure": {"cell": {"a": 6.499}, "sites": [["Rh", "4a", 0, 0, 0], ["Te", "8c", 0.3687, 0.3687, 0.3687]], "relaxed_in": "r²SCAN", "starting_structure": "a measured one from the Crystallography Open Database"}, "values": {"band_gap_eV": 0.0, "band_gap_with_spin_orbit_eV": null}, "measured": ["Measured: band gap 0 eV (pyrite type, a metal, no gap)."], "ground_state": {"method": "r²SCAN", "program": "dft", "energy_above_hull_meV_per_atom": 37, "band_gap_eV": 0.0, "band_gap_with_spin_orbit_eV": 0.0, "magnetic_order": "none"}, "notes_on_the_results": {"notes": ["HSE06 with spin–orbit coupling wasn't run, since so plain a metal would have no gap with it either.", "The remaining notes are on the crystal's structure and ground state.", "The crystal lies 37 meV per atom above another structure of this formula, one built by analogy with a form of IrTe₂, in space group C2/m."]}, "run_times": {"this_property": ["HSE06 single point with band energies (12 atoms, 54 k-points, bands at 4 k-points): 84 s on 16 vCPUs (AMD EPYC).", "HSE06 single point (12 atoms, 54 k-points): 47 s on 16 vCPUs (AMD EPYC).", "Together these used 35 vCPU-minutes."]}}